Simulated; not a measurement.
{"material": "TiCr₂ on AlGaSb₂(001)", "family": "metallic compounds on III–V and II–VI semiconductors", "design": {"semiconductor": "AlGaSb2", "face": "(001)", "contact": "TiCr2"}, "name": "TiCr₂ on AlGaSb₂(001)", "semiconductor": "AlGaSb2", "semiconductor_face": "(001)", "contact": "TiCr2", "contact_structure": "relaxed from COD 1525361", "contact_space_group": "P6_3/mmc", "spin": "none, so any magnetic order is left out", "terminating_element": null, "segregated_element": null, "method": "Periodic cells of alternating semiconductor and contact, each with two interfaces and its own orientation of the contact, which takes the strain. The learned potential PET-MAD chose each cell's endings and arrangement. Our DFT code then relaxed all but the semiconductor's middle in r²SCAN (PAW, 480 eV). A barrier joins r²SCAN's Fermi level to the bulk's HSE06 band edges through the electrostatic potential in that middle, with spin–orbit coupling in the valence edge. It and the interface energy are means of the cell's two interfaces. The interface energy is against the bulk semiconductor and the strained contact, whose strain energy is the learned potential's, at the chemical potentials given, which are in the middle of any range that is left free, and against the pure element for any added atoms. That with no reservoir has each cell at the potentials that favour it least, of those that the two crystals allow with the difference between the two mixed elements held as given. A relaxation has settled once its forces are under 0.12 eV/Å and the next step promises under 0.03 eV, or once they are under 0.35 eV/Å and two steps have gained under 0.03 eV.", "check_against_measurements": {"summary": "This method failed its comparison with measurements on such contacts. Against 47 published barriers of cleanly laid contacts on III–V crystals, nearly all pure metals and two on an antimony-covered face, it was 0.30 eV off (root mean square), and 0.19 eV too low on average. The difference between two contacts on one crystal was 0.22 eV off, which is worse than the 0.17 eV of predicting none, though the difference between two semiconductors under one metal did beat that. These compounds, the ordered alloys and interface energies are unchecked. So these values are this method's, and aren't known to be a real contact's.", "properties": {}}, "notes": ["every interface is clean and at 0 K; the search lets the outer 3 to 4 Å of each crystal mix, which for a reactive metal can take up most or all of the contact, as that may be only 11 Å thick", "the search is short and can miss the lowest arrangement, and the barriers have no image lowering or band bending", "the k-mesh is shifted to leave out the zone's centre, so states at a band's very edge aren't sampled; a negative barrier means that the Fermi level lies in the band, and its size is rough", "VASP supplied the band edges' small steps from the k-mesh to the true extrema, and the spin–orbit shift", "the two mixed elements' chemical potentials differ as the energies of formation of AlSb and GaSb do, or as nearly as the contact allows", "AlGaSb₂ is an ordered crystal, which stands for the alloy with equal parts", "a parent compound's calculated gap is 0.2 to 0.4 eV too narrow, so this crystal's is probably narrower than the real alloy's"], "caution": "Some of these results are doubtful; see the notes after them.", "electron_barrier_eV": 0.6, "hole_barrier_eV": 0.25, "hse06_band_gap_eV": 0.85, "interface_energy_J_per_m2": 0.43, "interface_energy_with_no_reservoir_J_per_m2": 0.63, "values_are": "means over the cells", "cells_without_a_result": 0, "barrier_standard_error_eV": 0.14, "barrier_standard_error_is": "from the 0.14 eV by which such a contact's cells usually scatter", "chemical_potentials_against_the_elements_eV": {"Al": -0.3, "Ga": -0.23, "Sb": -0.23, "Ti": -0.12, "Cr": -0.06}, "cells": [{"contact_face": "(10-10)", "contact_strains_percent": [6.7, -5.8], "area_angstrom2": 76.0, "formula": "Al16Cr49Ga16Sb36Ti33", "electron_barrier_eV": 0.6, "hole_barrier_eV": 0.25, "interface_energy_J_per_m2": 0.43, "k_mesh": [4, 4, 1], "largest_force_eV_per_angstrom": 0.1, "relaxation_settled": true, "thickest_mixed_layer_angstrom": 2.5, "contact_atoms": 82, "contact_atoms_over_3.6_angstrom_from_the_semiconductors": 52, "structure_from_the_learned_potential": {"lattice_angstrom": [[-8.716, 0.0, 0.0], [-4.358, -8.716, 0.0], [-1.692, -1.93, 40.458]], "species": ["Cr", "Cr", "Cr", "Cr", "Cr", "Cr", "Cr", "Cr", "Ti", "Ti", "Ti", "Ti", "Cr", "Cr", "Ti", "Ti", "Ti", "Ti", "Sb", "Sb", "Sb", "Sb", "Ti", "Al", "Al", "Al", "Al", "Sb", "Sb", "Sb", "Sb", "Ga", "Ga", "Ga", "Ga", "Sb", "Sb", "Sb", "Sb", "Al", "Al", "Al", "Al", "Sb", "Sb", "Sb", "Sb", "Ga", "Ga", "Ga", "Ga", "Sb", "Sb", "Sb", "Sb", "Al", "Al", "Al", "Al", "Sb", "Sb", "Sb", "Sb", "Ga", "Ga", "Ga", "Ga", "Sb", "Sb", "Sb", "Sb", "Al", "Al", "Al", "Al", "Sb", "Sb", "Sb", "Sb", "Ga", "Ga", "Sb", "Ti", "Ga", "Sb", "Sb", "Sb", "Ti", "Cr", "Ti", "Ti", "Ga", "Cr", "Cr", "Ti", "Ti", "Ti", "Ti", "Cr", "Cr", "Cr", "Cr", "Cr", "Cr", "Cr", "Cr", "Cr", "Cr", "Cr", "Cr", "Ti", "Ti", "Ti", "Ti", "Cr", "Cr", "Cr", "Cr", "Ti", "Ti", "Ti", "Ti", "Cr", "Cr", "Cr", "Cr", "Cr", "Cr", "Cr", "Cr", "Cr", "Cr", "Cr", "Cr", "Ti", "Ti", "Ti", "Ti", "Cr", "Cr", "Cr", "Cr", "Ti", "Ti", "Ti", "Ti", "Cr", "Cr", "Cr", "Cr"], "cartesian_positions_angstrom": [[-6.724, -1.912, -15.996], [-7.803, -8.453, -15.994], [-4.535, -6.278, -15.965], [-9.974, -4.109, -15.913], [-4.527, -1.976, -15.351], [-9.998, -8.398, -15.298], [-3.398, -4.072, -15.281], [-11.083, -6.308, -15.204], [-5.988, -4.33, -14.789], [-1.906, -1.698, -14.629], [-12.602, -8.696, -14.618], [-8.473, -6.061, -14.589], [-6.196, -7.329, -14.584], [-8.364, -3.012, -14.454], [-6.358, -1.662, -13.357], [-3.856, -0.102, -13.367], [-4.246, -5.966, -13.198], [-10.307, -4.385, -13.07], [-3.99, -3.002, -12.911], [-10.565, -7.464, -12.79], [-7.322, -4.338, -12.336], [-5.637, -8.4, -12.231], [-8.75, -2.035, -12.046], [-7.867, -6.803, -11.665], [-6.426, -2.084, -10.643], [-2.133, -3.144, -10.636], [-11.075, -5.848, -10.477], [-4.709, -6.458, -9.406], [-8.83, -6.565, -9.198], [-4.243, -2.264, -9.16], [-8.716, -2.122, -9.157], [-8.688, -4.361, -7.695], [-4.377, -4.462, -7.683], [-4.348, -0.033, -7.681], [-0.01, 0.161, -7.746], [-2.179, -4.358, -6.152], [-6.537, -4.358, -6.152], [-6.537, 0.0, -6.152], [-2.179, 0.0, -6.152], [-10.896, -6.537, -4.608], [-6.537, -6.537, -4.608], [-6.537, -2.179, -4.608], [-2.179, -2.179, -4.608], [-8.716, -6.537, -3.064], [-4.358, -6.537, -3.064], [-4.358, -2.179, -3.064], [-8.716, -2.179, -3.064], [-8.716, -4.358, -1.532], [-4.358, -4.358, -1.532], [-4.358, 0.0, -1.532], [0.0, 0.0, -1.532], [-2.179, -4.358, 0.0], [-6.537, -4.358, 0.0], [-6.537, 0.0, 0.0], [-2.179, 0.0, 0.0], [-10.896, -6.537, 1.544], [-6.537, -6.537, 1.544], [-6.537, -2.179, 1.544], [-2.179, -2.179, 1.544], [-8.716, -6.537, 3.088], [-4.358, -6.537, 3.088], [-4.358, -2.179, 3.088], [-8.716, -2.179, 3.088], [-8.716, -4.358, 4.62], [-4.358, -4.358, 4.62], [-4.358, 0.0, 4.62], [0.0, 0.0, 4.62], [-2.179, -4.358, 6.152], [-6.537, -4.358, 6.152], [-6.537, 0.0, 6.152], [-2.179, 0.0, 6.152], [-10.861, -6.581, 7.659], [-6.437, -6.497, 7.664], [-6.541, -2.159, 7.77], [-2.197, -2.188, 7.697], [-4.286, -6.474, 9.202], [-8.642, -6.732, 9.168], [-8.78, -2.301, 9.271], [-4.34, -2.154, 9.348], [-0.85, -0.034, 10.441], [-3.586, 0.03, 10.858], [-9.752, -4.804, 10.949], [-3.891, -4.3, 11.014], [-6.168, -3.542, 12.36], [-5.31, -6.097, 12.406], [-7.765, -0.2, 12.554], [-2.508, -2.731, 12.916], [-6.544, -8.513, 13.169], [-8.746, -7.221, 13.185], [-4.903, -1.232, 13.199], [-11.186, -5.863, 13.327], [-8.684, -4.26, 13.467], [-6.841, -2.651, 14.53], [-4.502, -7.194, 14.645], [-4.467, -4.095, 14.646], [-6.882, -5.827, 14.727], [-9.125, -1.452, 14.748], [-10.905, -8.4, 14.891], [-8.386, -8.144, 15.214], [-9.457, -6.041, 15.31], [-3.003, -1.704, 15.307], [-10.582, -3.828, 15.325], [-5.137, -1.677, 15.986], [-6.196, -8.222, 16.009], [-8.387, -3.823, 16.016], [-11.679, -6.022, 16.038], [-6.218, -3.869, 16.747], [-12.754, -8.24, 16.811], [-5.142, -6.001, 16.774], [-7.31, -1.644, 16.784], [-3.658, -3.601, 17.423], [-10.164, -7.937, 17.498], [-1.192, -1.934, 17.449], [-7.707, -6.28, 17.435], [-10.038, -4.93, 17.48], [-3.501, -0.571, 17.44], [-5.678, -4.935, 18.828], [-7.859, -0.583, 18.844], [-3.353, -6.276, 18.856], [-5.523, -1.925, 18.846], [-5.832, -7.952, 18.85], [-8.006, -3.59, 18.843], [-10.584, -3.868, 19.539], [-8.392, -8.232, 19.533], [-9.494, -5.998, 19.542], [-2.963, -1.646, 19.533], [-10.578, -8.203, 20.268], [-4.044, -3.846, 20.254], [-7.314, -6.026, 20.249], [-9.5, -1.67, 20.263], [-5.126, -6.05, 20.969], [-7.312, -1.686, 20.976], [-12.767, -8.185, 20.987], [-6.225, -3.824, 20.961], [-11.275, -5.775, 21.673], [-4.736, -1.41, 21.664], [-8.804, -4.098, 21.664], [-6.619, -8.466, 21.662], [-8.946, -7.118, 21.687], [-2.414, -2.757, 21.69], [-4.588, -7.121, 23.036], [-6.765, -2.75, 23.009], [-10.991, -8.45, 23.094], [-4.43, -4.106, 23.07], [-9.098, -1.41, 23.088], [-6.903, -5.77, 23.024], [-9.507, -6.043, 23.758], [-2.949, -1.701, 23.748], [-8.418, -8.17, 23.734], [-10.59, -3.827, 23.774]]}, "structure_relaxed_in_r2scan": {"lattice_angstrom": [[-8.716, 0.0, 0.0], [-4.358, -8.716, 0.0], [-1.691, -1.933, 40.451]], "species": ["Cr", "Cr", "Cr", "Cr", "Cr", "Cr", "Cr", "Cr", "Ti", "Ti", "Ti", "Ti", "Cr", "Cr", "Ti", "Ti", "Ti", "Ti", "Sb", "Sb", "Sb", "Sb", "Ti", "Al", "Al", "Al", "Al", "Sb", "Sb", "Sb", "Sb", "Ga", "Ga", "Ga", "Ga", "Sb", "Sb", "Sb", "Sb", "Al", "Al", "Al", "Al", "Sb", "Sb", "Sb", "Sb", "Ga", "Ga", "Ga", "Ga", "Sb", "Sb", "Sb", "Sb", "Al", "Al", "Al", "Al", "Sb", "Sb", "Sb", "Sb", "Ga", "Ga", "Ga", "Ga", "Sb", "Sb", "Sb", "Sb", "Al", "Al", "Al", "Al", "Sb", "Sb", "Sb", "Sb", "Ga", "Ga", "Sb", "Ti", "Ga", "Sb", "Sb", "Sb", "Ti", "Cr", "Ti", "Ti", "Ga", "Cr", "Cr", "Ti", "Ti", "Ti", "Ti", "Cr", "Cr", "Cr", "Cr", "Cr", "Cr", "Cr", "Cr", "Cr", "Cr", "Cr", "Cr", "Ti", "Ti", "Ti", "Ti", "Cr", "Cr", "Cr", "Cr", "Ti", "Ti", "Ti", "Ti", "Cr", "Cr", "Cr", "Cr", "Cr", "Cr", "Cr", "Cr", "Cr", "Cr", "Cr", "Cr", "Ti", "Ti", "Ti", "Ti", "Cr", "Cr", "Cr", "Cr", "Ti", "Ti", "Ti", "Ti", "Cr", "Cr", "Cr", "Cr"], "cartesian_positions_angstrom": [[-6.734, -1.909, -15.989], [-7.796, -8.445, -15.978], [-4.546, -6.28, -15.947], [-9.96, -4.107, -15.902], [-4.519, -1.964, -15.336], [-10.024, -8.415, -15.285], [-3.399, -4.1, -15.256], [-11.087, -6.282, -15.169], [-5.968, -4.344, -14.781], [-1.894, -1.673, -14.639], [-12.602, -8.72, -14.61], [-8.484, -6.046, -14.599], [-6.218, -7.307, -14.556], [-8.361, -3.019, -14.443], [-6.342, -1.68, -13.378], [-3.866, -0.097, -13.4], [-4.258, -5.96, -13.188], [-10.3, -4.359, -13.071], [-3.989, -3.002, -12.902], [-10.587, -7.482, -12.782], [-7.33, -4.335, -12.341], [-5.666, -8.42, -12.238], [-8.76, -2.034, -12.081], [-7.889, -6.81, -11.688], [-6.399, -2.039, -10.658], [-2.138, -3.159, -10.635], [-11.087, -5.862, -10.49], [-4.723, -6.459, -9.404], [-8.836, -6.568, -9.205], [-4.241, -2.259, -9.147], [-8.711, -2.114, -9.168], [-8.69, -4.356, -7.694], [-4.379, -4.458, -7.67], [-4.345, -0.029, -7.669], [-0.008, 0.169, -7.744], [-2.179, -4.358, -6.152], [-6.537, -4.358, -6.152], [-6.537, 0.0, -6.152], [-2.179, 0.0, -6.152], [-10.896, -6.537, -4.608], [-6.537, -6.537, -4.608], [-6.537, -2.179, -4.608], [-2.179, -2.179, -4.608], [-8.716, -6.537, -3.064], [-4.358, -6.537, -3.064], [-4.358, -2.179, -3.064], [-8.716, -2.179, -3.064], [-8.716, -4.358, -1.532], [-4.358, -4.358, -1.532], [-4.358, 0.0, -1.532], [0.0, 0.0, -1.532], [-2.179, -4.358, 0.0], [-6.537, -4.358, 0.0], [-6.537, 0.0, 0.0], [-2.179, 0.0, 0.0], [-10.896, -6.537, 1.544], [-6.537, -6.537, 1.544], [-6.537, -2.179, 1.544], [-2.179, -2.179, 1.544], [-8.716, -6.537, 3.088], [-4.358, -6.537, 3.088], [-4.358, -2.179, 3.088], [-8.716, -2.179, 3.088], [-8.716, -4.358, 4.62], [-4.358, -4.358, 4.62], [-4.358, 0.0, 4.62], [0.0, 0.0, 4.62], [-2.179, -4.358, 6.152], [-6.537, -4.358, 6.152], [-6.537, 0.0, 6.152], [-2.179, 0.0, 6.152], [-10.879, -6.581, 7.647], [-6.445, -6.493, 7.673], [-6.556, -2.159, 7.768], [-2.212, -2.2, 7.714], [-4.285, -6.478, 9.211], [-8.668, -6.757, 9.159], [-8.796, -2.291, 9.292], [-4.37, -2.128, 9.369], [-0.861, -0.034, 10.487], [-3.637, 0.044, 10.908], [-9.764, -4.851, 10.957], [-3.868, -4.293, 11.001], [-6.151, -3.534, 12.37], [-5.307, -6.07, 12.412], [-7.704, -0.212, 12.548], [-2.488, -2.704, 12.914], [-6.556, -8.458, 13.211], [-8.855, -7.308, 13.18], [-4.895, -1.273, 13.249], [-11.204, -5.877, 13.364], [-8.673, -4.263, 13.476], [-6.821, -2.628, 14.52], [-4.529, -7.219, 14.625], [-4.443, -4.109, 14.648], [-6.853, -5.788, 14.756], [-9.151, -1.44, 14.754], [-10.908, -8.414, 14.902], [-8.402, -8.125, 15.229], [-9.44, -6.027, 15.315], [-2.991, -1.666, 15.296], [-10.581, -3.842, 15.316], [-5.152, -1.674, 15.993], [-6.189, -8.211, 16.014], [-8.362, -3.814, 16.012], [-11.674, -6.018, 16.033], [-6.206, -3.871, 16.748], [-12.736, -8.24, 16.815], [-5.148, -5.996, 16.779], [-7.326, -1.635, 16.788], [-3.652, -3.588, 17.417], [-10.157, -7.929, 17.5], [-1.188, -1.937, 17.447], [-7.692, -6.274, 17.442], [-10.025, -4.924, 17.473], [-3.487, -0.563, 17.427], [-5.665, -4.928, 18.844], [-7.852, -0.576, 18.864], [-3.345, -6.277, 18.863], [-5.518, -1.922, 18.851], [-5.823, -7.942, 18.858], [-8.001, -3.585, 18.842], [-10.581, -3.869, 19.522], [-8.383, -8.227, 19.519], [-9.489, -5.989, 19.529], [-2.962, -1.636, 19.515], [-10.57, -8.199, 20.273], [-4.038, -3.84, 20.256], [-7.304, -6.019, 20.247], [-9.502, -1.67, 20.259], [-5.118, -6.048, 20.984], [-7.309, -1.686, 20.986], [-12.769, -8.18, 21.001], [-6.222, -3.818, 20.978], [-11.276, -5.765, 21.669], [-4.735, -1.401, 21.658], [-8.802, -4.098, 21.654], [-6.616, -8.466, 21.656], [-8.944, -7.111, 21.669], [-2.418, -2.751, 21.671], [-4.581, -7.118, 23.054], [-6.766, -2.753, 23.022], [-10.998, -8.456, 23.102], [-4.434, -4.107, 23.073], [-9.099, -1.41, 23.089], [-6.901, -5.776, 23.029], [-9.493, -6.04, 23.753], [-2.933, -1.694, 23.751], [-8.429, -8.168, 23.721], [-10.6, -3.826, 23.767]]}}], "notes_on_the_results": {"notes": ["in cell 1 the two interfaces together are rich in the semiconductor's anions, as the search could choose among a face's endings and add atoms; a real contact with fewer to draw on could have another barrier", "in its cell the two crystals have mixed, so the interface isn't abrupt: the barrier there is that of the mixed layer found, and not of the contact's own crystal and face, and the interface energy includes the heat of that reaction, as far as this thin cell and short search let it go", "the search could add or remove atoms at the chemical potentials given, as if from a reservoir, and the interface energy includes what that gained; had the two crystals been their only source, with pure elements left over or the alloy's proportions shifted, the same cells would give 0.63 J/m², or less if those elements reacted in turn", "along (001) this ordered alloy is a stack of pure planes, and the search tried only three of each face's four endings, so which parent compound's layer meets the contact, and a surplus of up to a plane, may come from that limit or from only a slight preference"]}, "run_times": ["structure search with the learned potential PET-MAD (150 atoms): 1,026 s on 16 vCPUs (AMD EPYC).", "r²SCAN relaxation in our DFT code (150 atoms): 208 s on 16 vCPUs (Intel Xeon).", "r²SCAN single point in our DFT code (150 atoms): 362 s on 60 vCPUs (AMD EPYC)."]}